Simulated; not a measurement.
{"defect": "a vacancy of O", "passivant": "F", "place": "2.0 Å into the amorphous HfO₂ from interface 1, amorphous In₃GaZn₂O₈ under amorphous HfO₂", "stack": "amorphous HfO₂ on amorphous In₃GaZn₂O₈", "series": ["the passivants of one O vacancy (at O193, a vacancy of O) in a stack of amorphous HfO₂ on amorphous In₃GaZn₂O₈, by the passivant", "F at the O vacancy of amorphous HfO₂ in a stack of amorphous HfO₂ on amorphous In₃GaZn₂O₈, by its depth at interface 1, amorphous In₃GaZn₂O₈ under amorphous HfO₂", "F, at the vacancy that O193 leaves in a stack of amorphous HfO₂ on amorphous InGa₃Zn₂O₈, and in stacks made from the same glass, by the channel's share of In among In and Ga"], "model": "The clean cell has 260 atoms and is 11.0 × 11.0 Å in the plane. It repeats 14 Å of amorphous In₃GaZn₂O₈ and 12 Å of amorphous HfO₂, with no vacuum. The periodic stack has 14 Å of amorphous In₃GaZn₂O₈ and 12 Å of amorphous HfO₂, with two abrupt interfaces and no hydrogen. Both glasses were melted and quenched together, with walls to keep their cations from mixing, on the learned potential NEP89, and then annealed on the learned potential PET-MAD, while a restraint kept the layers from polarising along the normal. This one was chosen from 8 that r²SCAN relaxed, by their energies, gaps, built-in fields and odd coordinations. It was quenched as InGaZnO₄, and In then replaced half of the Ga, evenly in depth and on the sites with more neighbours. r²SCAN aged it by keeping whichever of 812 local disturbances lowered it, and relaxed its atoms and its period at a fixed area. The glass rearranged on that replacement, with atoms moving by up to 2.3 Å, so a site may have other neighbours than in the InGaZnO₄ stack. The disorder of so small a cell leaves a built-in field of about 0.4 V/nm in the amorphous In₃GaZn₂O₈, in r²SCAN. It is one model of many possible local structures.", "method": "Plane-wave PAW DFT in our DFT code, with waves that fade out about a cutoff of 510 eV and end at 561, the one k-point (¼, ¼, ¼) and 0.01 eV of Gaussian smearing. The meta-GGA r²SCAN and the screened hybrid HSE06 each relaxed all the atoms, at a fixed lattice. The learned potential PET-MAD, which knows no charge, relaxed 46 starts of the bare defect and 46 with the passivant, and proposed their forms. Rough neutral single points, and then the relaxed states' orbitals, suggested which charges could be stable with the Fermi level between about -0.4 and 3.9 eV on HSE06's scale below. No charge past ±4 was tried, nor past ±2 in a cell that differs from the clean one only by an O atom or an added H. r²SCAN relaxed the likeliest forms, and any that were built by rule, with the charge +2, +1 or 0 when bare and +1 or 0 with the passivant. In each charge that the bare defect or the passivated one held, it also relaxed any new form among the lowest two that another learned potential found from those forms and 32 or more distortions. For the bare and the passivated defect that search had two rounds, whose starts and forms are counted together, repeats included. The second had more and other distortions, and handed up to twice as many forms to r²SCAN. HSE06 relaxed the lowest of them, and further starts. Each charge's lowest state was then solved again with a free spin and a search for lower electronic states. A charge counts only if it stays at the defect, and its periodic images are removed by this study's own solution of Komsa and Pasquarello's model for layered dielectrics. The single points are only of the charges that HSE06 holds. So small a cell can't show a shallow level. A layer's band edges are calculated apart, in the same functional on a k-mesh, and lined up by the potential at its inner atoms. They are the bulk material's, and lack a thin layer's confinement, though a monolayer's are those of the lone sheet. A crystal's have r²SCAN's shift from spin–orbit coupling, which nothing else has, and a glass's lie in the tails of its bands. No energy has vibrations or temperature.", "known_errors": "Against 10 measured activation energies of H₂'s reaction with dangling bonds and of the H's loss, with zero-point terms, HSE06 was 0.35 eV off on average (16% of their size). That missed our marks, but beat predicting no change between like cases. The others' mean misses were: HISS 0.36 eV (17%), r²SCAN 0.39 eV (18%). At the Si and Ge of a channel, its barriers counted from H₂ in the gas were on average 0.33 eV too low (21%), and its energies to free an H atom 0.48 eV too high (18%). Some of the measured barriers count from H₂ dissolved in the oxide, which could move that first error by 0.1 eV (6%) either way. Those are all in Si, SiGe, SiC or SiO₂, and no other material's, passivant's or step's energy was checked. r²SCAN's anharmonic X–H stretches were on average 2.6% from 12 measured ones, some of them on free surfaces. That failed our check, as it did no better between like cases than predicting no change. Against 10 measured levels of dangling bonds at Si and SiC under SiO₂, HSE06 was 0.58 eV off on average (28% of the gap). That failed our check, as it did no better between like cases than predicting no change. On Si its +1/0 levels were on average 0.31 eV too low (28%), and its 0/−1 levels 0.13 eV too high (12%). On SiC those of a C adatom over a second-layer C, which may not be the measured centre, were 2.01 eV too high (62%). Against 46 measured levels of main-group defects in bulk crystals, placed in the middle of such stacks' channels, HSE06 gave a value for 43, and was 0.13 eV off on average (7% of the gap). That missed our marks, but beat predicting no change between like cases. Against 24 measured levels of transition metals placed likewise, HSE06 was 0.18 eV off on average (13% of the gap). That passed our check. Against 9 measured levels in insulators, which are less surely assigned, HSE06 gave a value for 7, and was 0.54 eV off on average (8% of the insulator's calculated gap), mostly too low. That missed our marks, but beat predicting no change between like cases. Against 36 measured valence offsets at insulators, HSE06 was 0.73 eV off on average (36% of their size), mostly too low. That missed our marks, but beat predicting no change between like cases. HSE06's isotropic hyperfine couplings were a median of 22% from 9 measured ones. That missed our marks, but beat predicting no change between like cases. A 4×4 k-mesh moved r²SCAN's formation energies of seven defects by up to 0.03 eV (about 1%) in a stack on Si that is 12 Å wide, and a Si vacancy's by 0.18 eV (about 5%) in one of 11 Å. The search for forms had one round unless the method says two, and it can miss a lower one, above all in a glass. After one round, a harder search put some charge over 0.1 eV lower in r²SCAN in 18 of 70 random defects, by 0.55 eV on average (19% of those formation energies) and up to 1.3. After two, a third round did so in 8 of 50 others, by 0.47 eV on average (23% of those formation energies) and up to 1.0. A state with fewer than two unpaired electrons had our DFT code's light search for lower electronic states, and its standard one lowered none of 180 such states. In 139 defects, VASP's r²SCAN levels on the same structures differed by 0.02 eV on average (0.8% of the first layer's HSE06 gap). In 73 cases drawn at random, a wider search from another seed found a passivated form over 0.1 eV lower in r²SCAN for 21, by up to 3.44 eV (74% of its binding energy). In 69 cases, VASP's r²SCAN binding energy on the same structures differed by 0.03 eV on average (0.5%).", "notes": ["The lone interstitial: In HSE06's charge −1 it brings the new bonds O92–Hf180, Hf165–F261, Hf166–O254, Hf167–F261 and Hf172–F261. Charge +1 is lower in part of the gap, with holes in a new bond between two of the stack's anions beside the F. At the valence edge only the ion is used, since such a glass can trap holes in that way by itself.", "Bare: No vacancy was annealed. An ionic glass can close up around an ionised one, so charge +2 may reach lower forms, which would raise its levels. In two bulk cells of amorphous IGZO, anneals gained 0.5 to 0.9 eV, though much of that may have been the glass's own ageing.", "Bare: The defect may have further levels in its own layer's wider gap, since a charge whose orbital lies in the bands of amorphous In₃GaZn₂O₈ can't be kept on it here.", "Bare: At a level outside the gap of amorphous In₃GaZn₂O₈, one of the two charges would in time give its carrier to those bands. It stays at the defect here, since this thin cell's gap is wider or its own atoms hold it.", "With the passivant: Other charges were tried only in r²SCAN, which gave none that HSE06 took up. This cell can't show a shallow level.", "With the passivant: The defect may have further levels in its own layer's wider gap, since a charge whose orbital lies in the bands of amorphous In₃GaZn₂O₈ can't be kept on it here."], "conventions": "Edges, levels and orbitals count from each functional's own valence edge of amorphous In₃GaZn₂O₈, where that layer comes nearest to the bare defect, though a lone interstitial inside that layer counts from the edge at its own place. A built-in field makes that edge vary with depth, which moves any energy that changes the charge. A binding energy is what it takes to remove the passivant, and a reaction energy is negative where passivation gives energy off. An energy at an edge or at mid-gap has the Fermi level there in amorphous In₃GaZn₂O₈, and each defect in its lowest held charge. Atoms keep their numbers in the clean stack, added ones follow those, and z runs across the layers. Each near atom is at its periodic image nearest the defect, so a bond may cross the cell's edge. An IAO charge is an atom's charge in our DFT code's intrinsic atomic orbitals.", "band_edges_eV": {"HSE06": {"amorphous In₃GaZn₂O₈": {"valence": 0.0, "conduction": 2.26}, "amorphous HfO₂": {"valence": -0.43, "conduction": 5.12}}, "HISS": {"amorphous In₃GaZn₂O₈": {"valence": 0.0, "conduction": 3.19}, "amorphous HfO₂": {"valence": -0.48, "conduction": 5.88}}, "TASK": {"amorphous In₃GaZn₂O₈": {"valence": 0.0, "conduction": 2.07}, "amorphous HfO₂": {"valence": -0.61, "conduction": 4.71}}, "r²SCAN": {"amorphous In₃GaZn₂O₈": {"valence": 0.0, "conduction": 1.18}, "amorphous HfO₂": {"valence": -0.53, "conduction": 3.91}}}, "binding_energy_eV": {"against a free F atom": {"at the valence edge": {"HSE06": 2.18, "HISS": 1.74, "r²SCAN": 3.45}, "at mid-gap": {"HSE06": 3.31, "HISS": 3.34, "r²SCAN": 4.04}, "at the conduction edge": {"HSE06": 4.44, "HISS": 4.93, "r²SCAN": 4.63}}, "against interstitial F, as found at one place 5.7 Å into the amorphous HfO₂": {"at the valence edge, with that as the fluoride ion": {"HSE06": 0.23, "r²SCAN": 0.35}, "at mid-gap, with that as the fluoride ion": {"HSE06": 0.23, "r²SCAN": 0.35}, "at the conduction edge, with that as the fluoride ion": {"HSE06": 0.23, "r²SCAN": 0.35}}}, "reaction_energy_at_mid-gap_eV": {"exchanging atoms with F₂ molecules": {"HSE06": -2.53, "HISS": -2.69, "r²SCAN": -3.18}, "from HF, giving off 1/2 H₂": {"HSE06": 0.37, "HISS": 0.35, "r²SCAN": -0.37}}, "effect on the gap of amorphous In₃GaZn₂O₈": {"bare, it has the charge +2 across the gap, as a fixed charge or an ionised donor; with the passivant, it has the charge +1 across the gap, as a fixed charge or an ionised donor": ["HSE06", "HISS", "r²SCAN"]}, "lowest_held_charges_as_the_Fermi_level_rises_through_that_gap": {"bare": {"HSE06": ["+2"], "HISS": ["+2"], "TASK": ["+2"], "r²SCAN": ["+2"]}, "passivated": {"HSE06": ["+1"], "HISS": ["+1"], "r²SCAN": ["+1"]}}, "charge_transition_levels_eV": {"bare": {"+2/0": {"HSE06": 3.57, "HISS": 4.24, "TASK": 2.92}}, "passivated": "No deep level was found."}, "agreement_of_the_functionals": {"spread_of_the_binding_energy_at_mid-gap": "0.73 eV, or 22% of HSE06's binding energy", "all_give_the_reaction_with_the_elements_one_sign": true, "all_give_one_effect_on_the_gap": true}, "bare_at_mid-gap_in_HSE06": [{"charge": "+2", "net_spin_moment_mu_B": 0, "atoms": [{"atom": "Zn57", "bonds_angstrom": {"O85": 1.879, "O117": 1.962, "O113": 2.013, "O73": 2.066}, "bond_angles_degrees": [82.0, 98.1, 102.9, 115.1, 128.2, 129.3], "iao_charge": 1.52, "iao_charge_in_the_clean_stack": 1.52}, {"atom": "Hf144", "bonds_angstrom": {"O237": 2.003, "O113": 2.005, "O128": 2.067, "O91": 2.094, "O212": 2.172, "O195": 2.334}, "iao_charge": 1.58, "iao_charge_in_the_clean_stack": 1.52}, {"atom": "Hf179", "bonds_angstrom": {"O190": 2.058, "O128": 2.062, "O127": 2.115, "O187": 2.16, "O129": 2.172, "O140": 2.222, "O97": 2.542}, "iao_charge": 1.56, "iao_charge_in_the_clean_stack": 1.58}, {"atom": "Hf178", "bonds_angstrom": {"O242": 1.975, "O88": 2.013, "O137": 2.036, "O113": 2.056, "O97": 2.206, "O252": 2.278}, "iao_charge": 1.49, "iao_charge_in_the_clean_stack": 1.48}, {"atom": "In5", "bonds_angstrom": {"O250": 2.028, "O105": 2.065, "O249": 2.074, "O191": 2.38, "O260": 2.446, "O218": 2.478}, "iao_charge": 1.19, "iao_charge_in_the_clean_stack": 1.2}, {"atom": "O195", "bonds_angstrom": {"In2": 2.151, "In15": 2.17, "Hf143": 2.223, "Hf144": 2.334}, "bond_angles_degrees": [85.5, 93.2, 95.8, 102.1, 116.1, 141.7], "iao_charge": -0.84, "iao_charge_in_the_clean_stack": -0.85}, {"atom": "In9", "bonds_angstrom": {"O132": 2.058, "O65": 2.129, "O260": 2.14, "O83": 2.205, "O121": 2.367, "O250": 2.368}, "iao_charge": 1.17, "iao_charge_in_the_clean_stack": 1.18}, {"atom": "O218", "bonds_angstrom": {"Ga20": 2.065, "In15": 2.078, "Zn42": 2.13, "In5": 2.478}, "bond_angles_degrees": [78.6, 94.3, 94.8, 98.6, 157.3, 159.3], "iao_charge": -0.92, "iao_charge_in_the_clean_stack": -0.91}], "distances_across_the_defect_angstrom": {"Zn57–Hf178": 3.36, "Zn57–Hf144": 3.52, "Hf144–Hf178": 3.54, "Hf144–Hf179": 3.82, "Hf179–Hf178": 4.11, "Zn57–Hf179": 4.65}, "new_bonds_angstrom": {"In5–O260": 2.45, "Zn57–O113": 2.01, "Hf144–O195": 2.33}, "broken_bonds_angstrom": {"In5–O195": 3.32, "In9–O218": 2.81, "Zn51–O113": 3.31, "O117–Hf178": 3.1}, "largest_move_of_a_host_atom_angstrom": {"within 5 Å": 1.02, "beyond": 0.55}, "included_correction_for_periodic_images_eV": 0.11}], "passivated_in_HSE06": [{"charge": "+1", "net_spin_moment_mu_B": 0, "atoms": [{"atom": "F261", "bonds_angstrom": {"Hf179": 2.326, "Hf144": 2.359, "Hf178": 2.414}, "bond_angles_degrees": [89.6, 102.2, 113.7], "iao_charge": -0.56}, {"atom": "In5", "bonds_angstrom": {"O250": 2.016, "O105": 2.064, "O249": 2.069, "O191": 2.325}, "bond_angles_degrees": [76.6, 84.6, 88.7, 107.0, 133.1, 142.1], "iao_charge": 1.19, "iao_charge_in_the_clean_stack": 1.2}, {"atom": "O195", "bonds_angstrom": {"In2": 2.133, "In15": 2.153, "Hf143": 2.199, "Hf144": 2.402}, "bond_angles_degrees": [86.0, 92.6, 96.4, 103.1, 116.2, 140.5], "iao_charge": -0.83, "iao_charge_in_the_clean_stack": -0.85}], "new_bonds_angstrom": {"Hf144–O195": 2.4, "Hf144–F261": 2.36, "Hf178–F261": 2.41, "Hf179–F261": 2.33}, "broken_bonds_angstrom": {"In5–O195": 3.3}, "largest_move_of_a_host_atom_angstrom": {"within 5 Å": 0.53, "beyond": 0.48}, "included_correction_for_periodic_images_eV": 0.03, "near_atoms_angstrom": {"F261": [0.0, 0.0, 0.0], "Zn57": [-1.96, 0.56, -0.98], "Hf179": [1.78, 0.43, 1.43], "Hf144": [1.1, -0.45, -2.04], "O113": [-0.78, -1.3, -1.84], "Hf178": [-0.78, -2.28, 0.07], "O128": [2.43, -0.18, -0.43], "O97": [1.12, -1.98, 1.2], "O190": [0.84, 2.22, 1.02], "O88": [-1.34, -1.42, 1.81], "O237": [0.61, 1.46, -2.43], "O73": [-2.34, 1.83, 0.6], "O117": [-3.07, -0.67, 0.02], "O127": [0.71, -0.22, 3.15], "Hf168": [-0.96, 2.71, 1.93], "Hf164": [-2.92, -0.07, 1.98], "O248": [-1.64, 1.1, 3.1], "Hf143": [4.09, 0.88, -1.0], "O195": [3.18, 0.36, -2.93], "In15": [2.29, 2.21, -3.57], "In2": [3.05, -1.27, -4.31], "O191": [-4.83, 0.69, -3.93], "O249": [3.69, -0.46, -6.17], "O250": [4.53, 3.08, -4.88], "In5": [4.75, 1.25, -5.69], "O105": [-4.67, 0.3, -6.63]}}], "higher_forms_with_the_passivant": {"charge +1": {"r²SCAN": [{"eV_higher": 0.34, "net_spin_moment_mu_B": 0, "new_bonds_angstrom": {"Zn57–O113": 2.07, "Zn60–O213": 2.16, "Hf144–O242": 2.32, "Hf144–F261": 2.32, "Hf178–F261": 2.32, "Hf179–F261": 2.31}, "broken_bonds_angstrom": {"Zn60–O242": 3.0}}]}}, "charges_tried_and_not_held_with_the_passivant": {"r²SCAN": {"0": "an electron lay in the stack's own empty states, wholly or in part"}}, "run_times": ["r²SCAN relaxation in our DFT code, 35 runs (259 to 261 atoms): 135 to 1,075 s each on 16 vCPUs (AMD EPYC, Intel Xeon).", "search of the defect's forms with the learned potential PET-MAD, 6 runs (259 to 261 atoms): 145 to 531 s each on 16 vCPUs (AMD EPYC, Intel Xeon).", "r²SCAN single point with a search for lower states in our DFT code, 5 runs (259 to 261 atoms): 209 to 566 s each on 32 vCPUs (AMD EPYC, Intel Xeon).", "r²SCAN rough single points on the proposed forms in our DFT code, 15 runs (259 to 261 atoms): 105 to 452 s each on 16 vCPUs (AMD EPYC, Intel Xeon).", "relaxations with a learned potential, and not DFT, 7 runs (259 to 261 atoms): 8 to 15 s each on one shared H100.", "HSE06 relaxation in our DFT code, 5 runs (259 to 260 atoms): 21 to 57 s each on one H200.", "HSE06 single point with a search for lower states in our DFT code (260 atoms): 1,199 s on 32 vCPUs (AMD EPYC).", "HSE06 single point with a search for lower states in our DFT code, 3 runs (259 to 260 atoms): 58 to 60 s each on one H200.", "HISS single point with a search for lower states in our DFT code, 3 runs (259 to 260 atoms): 76 to 85 s each on one H200.", "HISS single point with a search for lower states in our DFT code (260 atoms): 1,479 s on 32 vCPUs (AMD EPYC).", "TASK single point with a search for lower states in our DFT code, 3 runs (259 to 260 atoms): 177 to 393 s each on 32 vCPUs (AMD EPYC).", "HSE06 relaxation in our DFT code (261 atoms): 24 s on one H100.", "HSE06 relaxation in our DFT code (261 atoms): 322 s on 32 vCPUs (AMD EPYC).", "HSE06 single point with a search for lower states in our DFT code, 2 runs (261 atoms): 66 to 69 s each on one H100."]}